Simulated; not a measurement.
{"formula": "Ti2Te3", "space_group": "P-31c", "property": "band gap", "method": {"name": "HSE06, without phonons or spin–orbit coupling", "program": "dft", "known_error": "In our tests HSE06 left no gap in two magnets that are measured to have one of about 1 eV or more."}, "notes": ["The calculation keeps the crystal's symmetry, so it could miss a gap that needs orbitals or charges to order, or atoms to pair.", "The remaining notes are on the crystal's structure and ground state.", "r²SCAN+rVV10 can give a metal moments that are too large, or that the real one lacks, and can choose the wrong order."], "caution": "Some of these results are doubtful; see the notes after them.", "structure": {"cell": {"a": 6.793, "c": 12.579}, "sites": [["Ti", "2b", 0, 0, 0], ["Ti", "2c", "1/3", "2/3", 0.25], ["Ti", "4f", "1/3", "2/3", 0.0096], ["Te", "12i", 0.011, 0.3362, 0.6302]], "relaxed_in": "r²SCAN+rVV10", "starting_structure": "a guess, made by putting other elements into another crystal's structure, and relaxing or resizing it with learned potentials"}, "values": {"band_gap_eV": 0.0, "sizes_of_the_largest_moments_within_atomic_spheres_μB": {"Ti": 0.89}}, "ground_state": {"method": "r²SCAN+rVV10", "program": "dft", "energy_above_hull_meV_per_atom": 4, "band_gap_eV": 0.0, "band_gap_with_spin_orbit_eV": 0.0, "magnetic_order": "ferromagnetic", "kind_of_order_is_decided_in_this_method": false}, "notes_on_the_results": {"notes": ["It isn't counted as a half-metal in HSE06: the majority spin has a gap of 0.11 eV, but the Fermi level lies at or beyond its lower edge.", "HSE06's state is the lower of two that were found with the d or f orbitals filled differently, by 1 meV per atom.", "HSE06's run for the gap ends with other moments than the ground state's: the moment on one Ti goes from 0.02 to 0.65 μB and some moments are opposed to the others.", "The remaining notes are on the crystal's structure and ground state.", "The magnetic order is undecided, since the lowest states are too close to rank with confidence."]}, "run_times": {"this_property": ["HSE06 single point with band energies, 2 runs (20 atoms, 48 k-points, bands at 4 k-points, spin-polarised): 2.6 to 8.0 min each on 32 vCPUs (Intel Xeon).", "PBEsol+U single point (20 atoms, 12 k-points, spin-polarised): 46 s on 4 vCPUs (Intel Xeon).", "PBEsol+U search for the lowest filling of the orbitals (20 atoms, 12 k-points, spin-polarised, light settings): 6.0 min on 16 vCPUs (Intel Xeon).", "PBEsol+U single point, 5 runs (20 atoms, 12 k-points, spin-polarised): 41 s to 1.8 min each on 4 vCPUs (Intel Xeon), summing to 6.8 min.", "Together these used 7.8 vCPU-hours."]}}